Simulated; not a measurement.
{"formula": "NaPbCrCl6", "space_group": "P-31c", "property": "relaxed structure and formation energy", "method": {"name": "r²SCAN+U+rVV10 (U = 1 eV on Cr)", "program": "dft", "known_error": "On oxides and halides with a U in our tests, it missed measured formation enthalpies by 0.03 eV per atom and volumes by 2% on average. Its competing phases and elements may have used any of our builds. Put on one zero, their energies agreed within 0.13 meV per atom in nine of ten, but about one magnetic run in fifty ended in another state."}, "notes": ["A learned potential took the relaxation's first steps, and DFT finished it. No distortion of lower symmetry was looked for, except any that an order of spins or orbitals brings, so the crystal may be unstable against one.", "The values with spin–orbit coupling rest on a further run, with no atom moved and the spins started along c. All the others leave it out. In our tests on four compounds of Pb, formation energies lay 0.12 eV per atom below measured enthalpies on average without the coupling, and 0.03 below with it.", "The hull is built from a list of measured and predicted phases of these elements, in the same method. Most of those were relaxed by a learned potential and then loosely by DFT, which in a few left the potential's cell as it was.", "The energies of the metals with a U, and of O₂, F₂ and Cl₂, each have a shift that is fitted to measured formation enthalpies.", "The formation energy is relative to bcc Na, fcc Pb, Cr's fitted energy and Cl₂'s fitted energy.", "Our list of phases has no other structure of this formula, so none was compared.", "In our tests on five chlorides and bromides, the gap in r²SCAN with a U was up to 1.5 eV too narrow.", "r²SCAN+U+rVV10 can choose the wrong magnetic order, or give one to a crystal that really has none."], "caution": "Some of these results are doubtful; see the notes after them.", "values": {"formation_energy_eV_per_atom": -1.513, "energy_above_hull_meV_per_atom": 49, "band_gap_eV": 2.28, "gap_is_direct": true, "least_direct_gap_eV": 2.28, "density_g_per_cm3": 3.61, "volume_Å3_per_atom": 25.32, "magnetic_order": "ferromagnetic", "kind_of_order_is_decided_in_this_method": false, "net_moment_μB_per_formula_unit": 3.0, "formation_energy_with_spin_orbit_eV_per_atom": -1.478, "band_gap_with_spin_orbit_eV": 2.25, "dimensions_of_bonding": 3, "is_polar": false, "nearest_neighbours_Å": {"Cr–Cl": 2.37, "Na–Cl": 2.82, "Pb–Cl": 2.87}, "neighbours": {"Na": "6 Cl at 2.82 Å [NaCl₆ octahedron, angles 84 to 96°]", "Pb": "6 Cl at 2.87 Å [PbCl₆ octahedron, angles 73 to 99°]", "Cr": "6 Cl at 2.37 Å [CrCl₆ octahedron]", "Cl": "1 Cr at 2.37 Å, 1 Na at 2.82 Å and 1 Pb at 2.87 Å"}, "shortest_distances_of_other_pairs_Å": {"Pb–Cr": 3.94}, "lowest_mixture_of_other_formulas": [{"formula": "CrCl3", "space_group": "R-3", "share_of_atoms": 0.444, "formation_energy_eV_per_atom": -1.428, "structure_is_from": "the Materials Project"}, {"formula": "PbCl2", "space_group": "Pnma", "share_of_atoms": 0.333, "formation_energy_eV_per_atom": -1.389, "structure_is_from": "the Materials Project"}, {"formula": "NaCl", "space_group": "Fm-3m", "share_of_atoms": 0.222, "formation_energy_eV_per_atom": -2.091, "structure_is_from": "the Materials Project"}], "energy_above_that_mixture_meV_per_atom": 49}, "structure": {"cell": {"a": 6.822, "c": 11.31}, "sites": [["Na", "2b", 0, 0, 0], ["Pb", "2c", "1/3", "2/3", 0.25], ["Cr", "2d", "2/3", "1/3", 0.25], ["Cl", "12i", 0.0572, 0.3808, 0.6274]], "relaxed_in": "r²SCAN+U+rVV10 (U = 1 eV on Cr)", "before_relaxation": {"source": "a calculated one from the Alexandria database", "space_group": "P-31c", "cell": {"a": 6.917, "c": 11.817}, "sites": [["Na", "2b", 0, 0, 0], ["Pb", "2c", "1/3", "2/3", 0.25], ["Cr", "2d", "2/3", "1/3", 0.25], ["Cl", "12i", 0.0579, 0.3857, 0.6322]]}}, "notes_on_the_results": {"notes": ["Another state ties with parallel spins, which are shown by convention.", "The lowest orders that were compared lie within 1 meV per magnetic atom of each other, so in this method the crystal would order only below about 10 K, if at all, unless other pairs of spins couple more strongly.", "Through its 6 Cl, Na shares corners with 6 Pb and 6 Cr. Through its 6 Cl, Pb shares edges with 3 Cr, and corners with 6 Na. Through its 6 Cl, Cr shares edges with 3 Pb, and corners with 6 Na.", "The magnetic order is undecided, since the lowest states are too close to rank with confidence.", "The gap depends on the order: in r²SCAN+U+rVV10 and on the same k-points, another state, with opposed spins and no net moment, has a gap that is 0.10 eV wider.", "Occupations of the d shells' natural orbitals, out of 1 for each spin, with U = 1 eV on Cr: Cr, majority 0.99 × 2, 0.98, 0.37 × 2 and minority 0.25 × 2, 0.08 × 3.", "The band gap is direct, at a point near k = (0.4, −0.2, 0.22). Both edges of the gap belong to the majority spin. Here k is in the reciprocal axes of the conventional cell."]}, "run_times": {"relaxation_and_ground_state": ["The learned potential PET-OMat, first guess at the structure, which DFT may not use (18 atoms): 7 s on 4 vCPUs (AMD EPYC).", "r²SCAN+U+rVV10 single point, 4 runs (18 atoms, 32 k-points): from 10 s (light settings) to 47 s (spin-polarised) on 4 vCPUs (Intel Xeon), summing to 90 s.", "r²SCAN+U+rVV10 single point, 6 runs (spin-polarised): from 15 s (36 atoms, 16 k-points, light settings) to 50 s (36 atoms, 72 k-points) on 16 vCPUs (Intel Xeon), summing to 2.6 min.", "r²SCAN+U+rVV10 relaxation (18 atoms, 32 k-points, spin-polarised, 5 steps): 17 s on 16 vCPUs (Intel Xeon).", "r²SCAN+U+rVV10 single point with band energies, 4 runs (18 atoms, spin-polarised): from 13 s (18 k-points, bands at 18 k-points) to 27 s (144 k-points, bands at 21 k-points) on 16 vCPUs (Intel Xeon), summing to 92 s.", "r²SCAN+U+rVV10+SOC single point with band energies (18 atoms, 18 k-points, bands at 18 k-points): 45 s on 16 vCPUs (Intel Xeon).", "Together these used 89 vCPU-minutes."]}}